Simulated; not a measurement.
{"material": "amorphous Zr₀.₉Sn₀.₁O₂ on 4H-SiC", "family": "amorphous insulators on GaN and silicon carbide", "design": {"channel": "4H-SiC", "host": "Zr", "guest": "Sn", "share": 0.1, "nitrogen": 0}, "what": "one periodic stack of amorphous Zr₀.₉Sn₀.₁O₂ and 4H-SiC(0001), with two interfaces", "formula": "Sn3Zr28C120H24O74Si120", "method": "Quenched from the melt with the learned potential PET-MAD, and partly relaxed in r²SCAN with the channel's inner planes held. The barriers use this stack's line-up, HSE06 edges for the channel, and dielectric-dependent PBE0 edges for the vibrating glass. The channel is two mirrored halves, whose backs are capped with hydrogen and face each other across a gap.", "check_against_measurements": {"summary": "Barriers for holes were compared with 18 photoemission values from three groups, mostly of simple oxides on GaN. A change of insulator within one group's values was 0.63 eV off, against 1.03 eV for predicting no change, but among the metal oxides alone it was hardly better than predicting no change. Barriers for electrons failed the same check (1.6 eV off, no better than no change), and oxynitrides, the interface's own dipole and the other properties are unchecked.", "properties": {"barrier for holes": {"bar": "missed, with an error in a change of 0.63 eV, where 0.5 was allowed and predicting no change gives 1.03", "least_change_taken_as_resolved": "0.65 eV"}}, "failed": {"barrier for electrons": "an error in a change of 1.63 eV, against a bar of 0.50 and 1.60 for predicting no change"}}, "known_limit": "Against 12 measured cases on GaN and SiC, ten of this method's conduction edges were within about 0.8 eV, as often high as low. MgO's was about 3 eV too low, and that of an oxide of Al and Ti 1.5 eV too high. So a change in the barrier for electrons between insulators was no better than predicting none.", "caveats": ["By our own rule, a cell is partly crystallised if its cations' strongest Bragg peak is over half a perfect crystal's. Glassy ones have 0.15 to 0.4 of it, and some lie between.", "The hybrid's gaps of these glasses can miss those of real films by about 2 eV either way. Silica's is 9.9 eV against a measured 8.9 (Afanas'ev and Stesmans, 2000), and MgO's barriers on GaN are 2.3 eV for holes and 0.1 for electrons, against a measured 1.2 and 2.8 (Supardan and colleagues, 2019)."], "quench_ps": 13.8, "partly_crystallised": false, "strongest_bragg_peak_of_the_cations": 0.442, "barriers_ev": {"electrons": 0.782, "holes": 1.234}, "r2scan_gap_at_one_k_point_ev": 0.034, "largest_force_left_ev_angstrom": 0.11, "structure_from_learned_potential": {"lattice_angstrom": [[9.228, 5.328, 0.0], [-9.228, 5.328, 0.0], [0.0, 0.0, 43.883]], "sites_fractional": [["Si", 0.9999, 0.5028, 0.624], ["Si", 0.1653, 0.836, 0.6248], ["Si", 0.0037, 0.0026, 0.6255], ["Si", 0.1661, 0.3322, 0.6241], ["Si", 0.3367, 0.6671, 0.6251], ["Si", 0.3397, 0.1743, 0.6241], ["Si", 0.4996, 0.4996, 0.6258], ["Si", 0.669, 0.836, 0.6257], ["Si", 0.5011, 0.9989, 0.6241], ["Si", 0.67, 0.3367, 0.6244], ["Si", 0.8361, 0.6708, 0.6266], ["Si", 0.8377, 0.1689, 0.6257], ["C", 0.17, 0.6702, 0.6109], ["C", 0.335, 0.0027, 0.6105], ["C", 0.1695, 0.1678, 0.61], ["C", 0.3339, 0.4999, 0.6104], ["C", 0.5016, 0.8335, 0.6099], ["C", 0.5038, 0.3376, 0.6095], ["C", 0.6671, 0.6674, 0.6117], ["C", 0.836, 0.0015, 0.6107], ["C", 0.6689, 0.1673, 0.611], ["C", 0.8342, 0.5041, 0.6099], ["C", 0.0003, 0.8351, 0.6101], ["C", 0.0012, 0.3354, 0.6099], ["Si", 0.1674, 0.6674, 0.5676], ["Si", 0.3334, 0.0004, 0.5674], ["Si", 0.1669, 0.1665, 0.5672], ["Si", 0.3335, 0.5, 0.5674], ["Si", 0.5003, 0.8332, 0.5673], ["Si", 0.5006, 0.3344, 0.5671], ["Si", 0.6667, 0.6666, 0.5681], ["Si", 0.8337, 0.0001, 0.5677], ["Si", 0.6672, 0.1667, 0.5676], ["Si", 0.8332, 0.5011, 0.5674], ["Si", 0.9996, 0.8334, 0.5674], ["Si", 0.9999, 0.3334, 0.5673], ["C", 0.1667, 0.5, 0.5529], ["C", 0.3333, 0.8333, 0.5529], ["C", 0.1667, 1.0, 0.5529], ["C", 0.3333, 0.3333, 0.5529], ["C", 0.5, 0.6667, 0.5529], ["C", 0.5, 0.1667, 0.5529], ["C", 0.6667, 0.5, 0.5529], ["C", 0.8333, 0.8333, 0.5529], ["C", 0.6667, 1.0, 0.5529], ["C", 0.8333, 0.3333, 0.5529], ["C", 0.0, 0.6667, 0.5529], ["C", 0.0, 0.1667, 0.5529], ["Si", 0.1667, 0.5, 0.5097], ["Si", 0.3333, 0.8333, 0.5097], ["Si", 0.1667, 1.0, 0.5097], ["Si", 0.3333, 0.3333, 0.5097], ["Si", 0.5, 0.6667, 0.5097], ["Si", 0.5, 0.1667, 0.5097], ["Si", 0.6667, 0.5, 0.5097], ["Si", 0.8333, 0.8333, 0.5097], ["Si", 0.6667, 1.0, 0.5097], ["Si", 0.8333, 0.3333, 0.5097], ["Si", 0.0, 0.6667, 0.5097], ["Si", 0.0, 0.1667, 0.5097], ["C", 0.1667, 0.6667, 0.4954], ["C", 0.3333, 0.0, 0.4954], ["C", 0.1667, 0.1667, 0.4954], ["C", 0.3333, 0.5, 0.4954], ["C", 0.5, 0.8333, 0.4954], ["C", 0.5, 0.3333, 0.4954], ["C", 0.6667, 0.6667, 0.4954], ["C", 0.8333, 0.0, 0.4954], ["C", 0.6667, 0.1667, 0.4954], ["C", 0.8333, 0.5, 0.4954], ["C", 0.0, 0.8333, 0.4954], ["C", 0.0, 0.3333, 0.4954], ["Si", 0.1667, 0.6667, 0.4523], ["Si", 0.3333, 0.0, 0.4523], ["Si", 0.1667, 0.1667, 0.4523], ["Si", 0.3333, 0.5, 0.4523], ["Si", 0.5, 0.8333, 0.4523], ["Si", 0.5, 0.3333, 0.4523], ["Si", 0.6667, 0.6667, 0.4523], ["Si", 0.8333, 0.0, 0.4523], ["Si", 0.6667, 0.1667, 0.4523], ["Si", 0.8333, 0.5, 0.4523], ["Si", 0.0, 0.8333, 0.4523], ["Si", 0.0, 0.3333, 0.4523], ["C", 1.0, 0.5, 0.4381], ["C", 0.1667, 0.8333, 0.4381], ["C", 0.0, 0.0, 0.4381], ["C", 0.1667, 0.3333, 0.4381], ["C", 0.3333, 0.6667, 0.4381], ["C", 0.3333, 0.1667, 0.4381], ["C", 0.5, 0.5, 0.4381], ["C", 0.6667, 0.8333, 0.4381], ["C", 0.5, 1.0, 0.4381], ["C", 0.6667, 0.3333, 0.4381], ["C", 0.8333, 0.6667, 0.4381], ["C", 0.8333, 0.1667, 0.4381], ["Si", 1.0, 0.5, 0.395], ["Si", 0.1667, 0.8333, 0.395], ["Si", 0.0, 0.0, 0.395], ["Si", 0.1667, 0.3333, 0.395], ["Si", 0.3333, 0.6667, 0.395], ["Si", 0.3333, 0.1667, 0.395], ["Si", 0.5, 0.5, 0.395], ["Si", 0.6667, 0.8333, 0.395], ["Si", 0.5, 1.0, 0.395], ["Si", 0.6667, 0.3333, 0.395], ["Si", 0.8333, 0.6667, 0.395], ["Si", 0.8333, 0.1667, 0.395], ["C", 0.1667, 0.6667, 0.3806], ["C", 0.3333, 0.0, 0.3806], ["C", 0.1667, 0.1667, 0.3806], ["C", 0.3333, 0.5, 0.3806], ["C", 0.5, 0.8333, 0.3806], ["C", 0.5, 0.3333, 0.3806], ["C", 0.6667, 0.6667, 0.3806], ["C", 0.8333, 0.0, 0.3806], ["C", 0.6667, 0.1667, 0.3806], ["C", 0.8333, 0.5, 0.3806], ["C", 0.0, 0.8333, 0.3806], ["C", 0.0, 0.3333, 0.3806], ["H", 0.1667, 0.6667, 0.3562], ["H", 0.3333, 0.0, 0.3562], ["H", 0.1667, 0.1667, 0.3562], ["H", 0.3333, 0.5, 0.3562], ["H", 0.5, 0.8333, 0.3562], ["H", 0.5, 0.3333, 0.3562], ["H", 0.6667, 0.6667, 0.3562], ["H", 0.8333, 0.0, 0.3562], ["H", 0.6667, 0.1667, 0.3562], ["H", 0.8333, 0.5, 0.3562], ["H", 0.0, 0.8333, 0.3562], ["H", 0.0, 0.3333, 0.3562], ["Si", 0.0004, 0.5003, 0.999], ["Si", 0.1687, 0.8413, 0.9973], ["Si", 0.0043, 0.0042, 0.9988], ["Si", 0.1689, 0.3359, 0.0002], ["Si", 0.3365, 0.6687, 0.0007], ["Si", 0.337, 0.1703, 0.001], ["Si", 0.5017, 0.5005, 0.0023], ["Si", 0.6677, 0.8379, 0.9993], ["Si", 0.5028, 0.0029, 0.0004], ["Si", 0.6693, 0.3348, 0.002], ["Si", 0.8352, 0.6668, 0.999], ["Si", 0.8358, 0.1703, 0.9996], ["C", 0.1673, 0.6705, 0.0125], ["C", 0.3354, 0.0022, 0.0142], ["C", 0.1693, 0.1695, 0.0147], ["C", 0.3346, 0.5011, 0.0154], ["C", 0.502, 0.8361, 0.0151], ["C", 0.5021, 0.3348, 0.0159], ["C", 0.6694, 0.6706, 0.0139], ["C", 0.8359, 0.003, 0.0134], ["C", 0.6695, 0.1679, 0.0151], ["C", 0.8366, 0.5023, 0.0149], ["C", 0.0009, 0.8354, 0.0135], ["C", 0.0015, 0.3356, 0.0145], ["Si", 0.1663, 0.6677, 0.0564], ["Si", 0.3332, 0.9998, 0.0571], ["Si", 0.1669, 0.167, 0.0573], ["Si", 0.3332, 0.4999, 0.0577], ["Si", 0.5004, 0.8339, 0.0574], ["Si", 0.5, 0.3333, 0.0581], ["Si", 0.6677, 0.668, 0.0571], ["Si", 0.8338, 0.0004, 0.0567], ["Si", 0.6673, 0.1666, 0.0576], ["Si", 0.8344, 0.5007, 0.0573], ["Si", 0.0002, 0.8337, 0.0565], ["Si", 1.0, 0.3337, 0.0572], ["C", 0.1667, 0.5, 0.0716], ["C", 0.3333, 0.8333, 0.0716], ["C", 0.1667, 1.0, 0.0716], ["C", 0.3333, 0.3333, 0.0716], ["C", 0.5, 0.6667, 0.0716], ["C", 0.5, 0.1667, 0.0716], ["C", 0.6667, 0.5, 0.0716], ["C", 0.8333, 0.8333, 0.0716], ["C", 0.6667, 1.0, 0.0716], ["C", 0.8333, 0.3333, 0.0716], ["C", 0.0, 0.6667, 0.0716], ["C", 0.0, 0.1667, 0.0716], ["Si", 0.1667, 0.5, 0.1148], ["Si", 0.3333, 0.8333, 0.1148], ["Si", 0.1667, 1.0, 0.1148], ["Si", 0.3333, 0.3333, 0.1148], ["Si", 0.5, 0.6667, 0.1148], ["Si", 0.5, 0.1667, 0.1148], ["Si", 0.6667, 0.5, 0.1148], ["Si", 0.8333, 0.8333, 0.1148], ["Si", 0.6667, 1.0, 0.1148], ["Si", 0.8333, 0.3333, 0.1148], ["Si", 0.0, 0.6667, 0.1148], ["Si", 0.0, 0.1667, 0.1148], ["C", 0.1667, 0.6667, 0.1291], ["C", 0.3333, 0.0, 0.1291], ["C", 0.1667, 0.1667, 0.1291], ["C", 0.3333, 0.5, 0.1291], ["C", 0.5, 0.8333, 0.1291], ["C", 0.5, 0.3333, 0.1291], ["C", 0.6667, 0.6667, 0.1291], ["C", 0.8333, 0.0, 0.1291], ["C", 0.6667, 0.1667, 0.1291], ["C", 0.8333, 0.5, 0.1291], ["C", 0.0, 0.8333, 0.1291], ["C", 0.0, 0.3333, 0.1291], ["Si", 0.1667, 0.6667, 0.1721], ["Si", 0.3333, 0.0, 0.1721], ["Si", 0.1667, 0.1667, 0.1721], ["Si", 0.3333, 0.5, 0.1721], ["Si", 0.5, 0.8333, 0.1721], ["Si", 0.5, 0.3333, 0.1721], ["Si", 0.6667, 0.6667, 0.1721], ["Si", 0.8333, 0.0, 0.1721], ["Si", 0.6667, 0.1667, 0.1721], ["Si", 0.8333, 0.5, 0.1721], ["Si", 0.0, 0.8333, 0.1721], ["Si", 0.0, 0.3333, 0.1721], ["C", 1.0, 0.5, 0.1864], ["C", 0.1667, 0.8333, 0.1864], ["C", 0.0, 0.0, 0.1864], ["C", 0.1667, 0.3333, 0.1864], ["C", 0.3333, 0.6667, 0.1864], ["C", 0.3333, 0.1667, 0.1864], ["C", 0.5, 0.5, 0.1864], ["C", 0.6667, 0.8333, 0.1864], ["C", 0.5, 1.0, 0.1864], ["C", 0.6667, 0.3333, 0.1864], ["C", 0.8333, 0.6667, 0.1864], ["C", 0.8333, 0.1667, 0.1864], ["Si", 1.0, 0.5, 0.2295], ["Si", 0.1667, 0.8333, 0.2295], ["Si", 0.0, 0.0, 0.2295], ["Si", 0.1667, 0.3333, 0.2295], ["Si", 0.3333, 0.6667, 0.2295], ["Si", 0.3333, 0.1667, 0.2295], ["Si", 0.5, 0.5, 0.2295], ["Si", 0.6667, 0.8333, 0.2295], ["Si", 0.5, 1.0, 0.2295], ["Si", 0.6667, 0.3333, 0.2295], ["Si", 0.8333, 0.6667, 0.2295], ["Si", 0.8333, 0.1667, 0.2295], ["C", 0.1667, 0.6667, 0.2439], ["C", 0.3333, 0.0, 0.2439], ["C", 0.1667, 0.1667, 0.2439], ["C", 0.3333, 0.5, 0.2439], ["C", 0.5, 0.8333, 0.2439], ["C", 0.5, 0.3333, 0.2439], ["C", 0.6667, 0.6667, 0.2439], ["C", 0.8333, 0.0, 0.2439], ["C", 0.6667, 0.1667, 0.2439], ["C", 0.8333, 0.5, 0.2439], ["C", 0.0, 0.8333, 0.2439], ["C", 0.0, 0.3333, 0.2439], ["H", 0.1667, 0.6667, 0.2683], ["H", 0.3333, 0.0, 0.2683], ["H", 0.1667, 0.1667, 0.2683], ["H", 0.3333, 0.5, 0.2683], ["H", 0.5, 0.8333, 0.2683], ["H", 0.5, 0.3333, 0.2683], ["H", 0.6667, 0.6667, 0.2683], ["H", 0.8333, 0.0, 0.2683], ["H", 0.6667, 0.1667, 0.2683], ["H", 0.8333, 0.5, 0.2683], ["H", 0.0, 0.8333, 0.2683], ["H", 0.0, 0.3333, 0.2683], ["O", 0.1037, 0.4301, 0.7056], ["Zr", 0.0651, 0.8737, 0.8666], ["Zr", 0.1759, 0.0288, 0.9322], ["O", 0.6648, 0.3346, 0.9655], ["Zr", 0.3247, 0.3511, 0.7599], ["O", 0.6608, 0.8409, 0.6627], ["O", 0.7595, 0.5028, 0.7806], ["O", 0.5682, 0.1133, 0.9005], ["O", 0.972, 0.4831, 0.759], ["Zr", 0.8867, 0.56, 0.9268], ["O", 0.1381, 0.2959, 0.8978], ["O", 0.9923, 0.4875, 0.9614], ["O", 0.6692, 0.3421, 0.6611], ["O", 0.6605, 0.8787, 0.7894], ["O", 0.8485, 0.1681, 0.9052], ["Zr", 0.0569, 0.377, 0.7899], ["O", 0.0276, 0.7175, 0.8349], ["Zr", 0.5606, 0.3701, 0.6957], ["O", 0.9967, 0.4702, 0.9028], ["O", 0.508, 0.5518, 0.7804], ["O", 0.0127, 0.0085, 0.6625], ["Zr", 0.2449, 0.7938, 0.8166], ["O", 0.7065, 0.3971, 0.9089], ["Zr", 0.3486, 0.9941, 0.7547], ["O", 0.8542, 0.1748, 0.6624], ["O", 0.991, 0.5092, 0.6602], ["O", 0.6568, 0.8417, 0.962], ["O", 0.8187, 0.4399, 0.8513], ["O", 0.9597, 0.1134, 0.7735], ["Zr", 0.7494, 0.2507, 0.8701], ["O", 0.3563, 0.2194, 0.9076], ["Zr", 0.9492, 0.6797, 0.7613], ["O", 0.6243, 0.8472, 0.7317], ["O", 0.464, 0.4579, 0.7223], ["O", 0.8439, 0.2494, 0.7237], ["O", 0.1721, 0.8684, 0.9607], ["Sn", 0.6562, 0.5591, 0.8135], ["O", 0.3504, 0.6629, 0.6624], ["O", 0.7413, 0.4342, 0.7205], ["O", 0.9361, 0.8551, 0.7855], ["O", 0.3315, 0.5837, 0.9055], ["Zr", 0.0225, 0.3333, 0.9314], ["Zr", 0.5121, 0.8328, 0.6924], ["O", 0.5817, 0.172, 0.8409], ["Zr", 0.5277, 0.3468, 0.9348], ["O", 0.4076, 0.9215, 0.7174], ["Zr", 0.3512, 0.4101, 0.8807], ["Zr", 0.4252, 0.7389, 0.8705], ["O", 0.0218, 0.6846, 0.7172], ["O", 0.1645, 0.3219, 0.6611], ["O", 0.2261, 0.7072, 0.865], ["O", 0.503, 0.496, 0.965], ["Zr", 0.3086, 0.4699, 0.6942], ["O", 0.4595, 0.8837, 0.8363], ["Zr", 0.6375, 0.0376, 0.8093], ["Sn", 0.0294, 0.5368, 0.8556], ["O", 0.1619, 0.3402, 0.9634], ["Zr", 0.9496, 0.4799, 0.704], ["O", 0.4586, 0.1864, 0.7194], ["Zr", 0.9706, 0.1373, 0.869], ["Zr", 0.4037, 0.122, 0.8669], ["O", 0.2555, 0.9799, 0.8359], ["Zr", 0.3295, 0.0155, 0.6869], ["O", 0.8346, 0.6515, 0.9622], ["O", 0.025, 0.0219, 0.84], ["O", 0.001, 0.3279, 0.8498], ["O", 0.8471, 0.6894, 0.6636], ["O", 0.023, 0.0069, 0.8981], ["O", 0.8247, 0.2459, 0.7946], ["O", 0.4311, 0.5794, 0.851], ["O", 0.3612, 0.1883, 0.6614], ["O", 0.3447, 0.179, 0.9637], ["Zr", 0.9904, 0.2006, 0.6972], ["O", 0.136, 0.5624, 0.8141], ["O", 0.0228, 0.0184, 0.9623], ["O", 0.487, 0.9821, 0.6616], ["O", 0.8367, 0.1753, 0.9619], ["O", 0.8396, 0.7508, 0.7338], ["O", 0.9219, 0.0034, 0.715], ["O", 0.1614, 0.8302, 0.7767], ["O", 0.162, 0.8517, 0.6621], ["Zr", 0.4606, 0.7028, 0.762], ["O", 0.5576, 0.1213, 0.7745], ["O", 0.5251, 0.5092, 0.9093], ["O", 0.7657, 0.0736, 0.8493], ["O", 0.3922, 0.2906, 0.8515], ["O", 0.1984, 0.2746, 0.7219], ["O", 0.3509, 0.6631, 0.9644], ["O", 0.4854, 0.4848, 0.6633], ["O", 0.3925, 0.8348, 0.7798], ["O", 0.5169, 0.01, 0.9635], ["O", 0.1783, 0.9661, 0.7186], ["Sn", 0.0939, 0.0654, 0.7966], ["O", 0.251, 0.4943, 0.7646], ["Zr", 0.4923, 0.6568, 0.9359], ["Zr", 0.8194, 0.9162, 0.7552], ["Zr", 0.9743, 0.8447, 0.6957], ["O", 0.24, 0.9531, 0.8948], ["O", 0.3805, 0.6568, 0.7182], ["O", 0.5725, 0.8401, 0.9066], ["Zr", 0.6531, 0.0301, 0.9306], ["Zr", 0.7482, 0.3098, 0.7582], ["O", 0.1878, 0.2892, 0.8016], ["O", 0.2824, 0.1358, 0.774], ["O", 0.9554, 0.7128, 0.8971]]}, "structure_after_r2scan": {"lattice_angstrom": [[9.228, 5.328, 0.0], [-9.228, 5.328, 0.0], [0.0, 0.0, 43.883]], "sites_fractional": [["Si", 0.0001, 0.502, 0.6247], ["Si", 0.1649, 0.8348, 0.6248], ["Si", 0.0028, 0.0013, 0.6263], ["Si", 0.1654, 0.3308, 0.6242], ["Si", 0.3359, 0.6652, 0.6256], ["Si", 0.3389, 0.1716, 0.6243], ["Si", 0.498, 0.4975, 0.6263], ["Si", 0.6677, 0.8349, 0.6263], ["Si", 0.5, 0.9968, 0.6247], ["Si", 0.6696, 0.3361, 0.625], ["Si", 0.8356, 0.6699, 0.6267], ["Si", 0.8376, 0.1684, 0.626], ["C", 0.1684, 0.6679, 0.611], ["C", 0.3336, 0.0002, 0.6102], ["C", 0.1677, 0.165, 0.6102], ["C", 0.332, 0.4975, 0.6103], ["C", 0.4996, 0.8311, 0.6099], ["C", 0.502, 0.3352, 0.6096], ["C", 0.6647, 0.6649, 0.6117], ["C", 0.834, 0.9989, 0.6109], ["C", 0.667, 0.1652, 0.6112], ["C", 0.8328, 0.5019, 0.61], ["C", 0.9985, 0.8331, 0.6101], ["C", 0.9996, 0.3336, 0.6099], ["Si", 0.1677, 0.6675, 0.5678], ["Si", 0.3338, 0.0005, 0.5674], ["Si", 0.1671, 0.1664, 0.5675], ["Si", 0.3338, 0.5001, 0.5676], ["Si", 0.5005, 0.8333, 0.5674], ["Si", 0.501, 0.3346, 0.5673], ["Si", 0.6668, 0.6666, 0.5682], ["Si", 0.834, 0.0002, 0.5679], ["Si", 0.6673, 0.1668, 0.5679], ["Si", 0.8337, 0.5012, 0.5675], ["Si", 0.9999, 0.8338, 0.5676], ["Si", 0.0003, 0.3338, 0.5674], ["C", 0.1667, 0.5, 0.5529], ["C", 0.3333, 0.8333, 0.5529], ["C", 0.1667, 1.0, 0.5529], ["C", 0.3333, 0.3333, 0.5529], ["C", 0.5, 0.6667, 0.5529], ["C", 0.5, 0.1667, 0.5529], ["C", 0.6667, 0.5, 0.5529], ["C", 0.8333, 0.8333, 0.5529], ["C", 0.6667, 1.0, 0.5529], ["C", 0.8333, 0.3333, 0.5529], ["C", 0.0, 0.6667, 0.5529], ["C", 0.0, 0.1667, 0.5529], ["Si", 0.1667, 0.5, 0.5097], ["Si", 0.3333, 0.8333, 0.5097], ["Si", 0.1667, 1.0, 0.5097], ["Si", 0.3333, 0.3333, 0.5097], ["Si", 0.5, 0.6667, 0.5097], ["Si", 0.5, 0.1667, 0.5097], ["Si", 0.6667, 0.5, 0.5097], ["Si", 0.8333, 0.8333, 0.5097], ["Si", 0.6667, 1.0, 0.5097], ["Si", 0.8333, 0.3333, 0.5097], ["Si", 0.0, 0.6667, 0.5097], ["Si", 0.0, 0.1667, 0.5097], ["C", 0.1667, 0.6667, 0.4954], ["C", 0.3333, 0.0, 0.4954], ["C", 0.1667, 0.1667, 0.4954], ["C", 0.3333, 0.5, 0.4954], ["C", 0.5, 0.8333, 0.4954], ["C", 0.5, 0.3333, 0.4954], ["C", 0.6667, 0.6667, 0.4954], ["C", 0.8333, 0.0, 0.4954], ["C", 0.6667, 0.1667, 0.4954], ["C", 0.8333, 0.5, 0.4954], ["C", 0.0, 0.8333, 0.4954], ["C", 0.0, 0.3333, 0.4954], ["Si", 0.1667, 0.6667, 0.4523], ["Si", 0.3333, 0.0, 0.4523], ["Si", 0.1667, 0.1667, 0.4523], ["Si", 0.3333, 0.5, 0.4523], ["Si", 0.5, 0.8333, 0.4523], ["Si", 0.5, 0.3333, 0.4523], ["Si", 0.6667, 0.6667, 0.4523], ["Si", 0.8333, 0.0, 0.4523], ["Si", 0.6667, 0.1667, 0.4523], ["Si", 0.8333, 0.5, 0.4523], ["Si", 0.0, 0.8333, 0.4523], ["Si", 0.0, 0.3333, 0.4523], ["C", 1.0, 0.5, 0.4381], ["C", 0.1667, 0.8333, 0.4381], ["C", 0.0, 0.0, 0.4381], ["C", 0.1667, 0.3333, 0.4381], ["C", 0.3333, 0.6667, 0.4381], ["C", 0.3333, 0.1667, 0.4381], ["C", 0.5, 0.5, 0.4381], ["C", 0.6667, 0.8333, 0.4381], ["C", 0.5, 1.0, 0.4381], ["C", 0.6667, 0.3333, 0.4381], ["C", 0.8333, 0.6667, 0.4381], ["C", 0.8333, 0.1667, 0.4381], ["Si", 1.0, 0.5, 0.395], ["Si", 0.1667, 0.8333, 0.395], ["Si", 0.0, 0.0, 0.395], ["Si", 0.1667, 0.3333, 0.395], ["Si", 0.3333, 0.6667, 0.395], ["Si", 0.3333, 0.1667, 0.395], ["Si", 0.5, 0.5, 0.395], ["Si", 0.6667, 0.8333, 0.395], ["Si", 0.5, 1.0, 0.395], ["Si", 0.6667, 0.3333, 0.395], ["Si", 0.8333, 0.6667, 0.395], ["Si", 0.8333, 0.1667, 0.395], ["C", 0.1667, 0.6667, 0.3806], ["C", 0.3333, 0.0, 0.3806], ["C", 0.1667, 0.1667, 0.3806], ["C", 0.3333, 0.5, 0.3806], ["C", 0.5, 0.8333, 0.3806], ["C", 0.5, 0.3333, 0.3806], ["C", 0.6667, 0.6667, 0.3806], ["C", 0.8333, 0.0, 0.3806], ["C", 0.6667, 0.1667, 0.3806], ["C", 0.8333, 0.5, 0.3806], ["C", 0.0, 0.8333, 0.3806], ["C", 0.0, 0.3333, 0.3806], ["H", 0.1667, 0.6667, 0.3562], ["H", 0.3333, 0.0, 0.3562], ["H", 0.1667, 0.1667, 0.3562], ["H", 0.3333, 0.5, 0.3562], ["H", 0.5, 0.8333, 0.3562], ["H", 0.5, 0.3333, 0.3562], ["H", 0.6667, 0.6667, 0.3562], ["H", 0.8333, 0.0, 0.3562], ["H", 0.6667, 0.1667, 0.3562], ["H", 0.8333, 0.5, 0.3562], ["H", 0.0, 0.8333, 0.3562], ["H", 0.0, 0.3333, 0.3562], ["Si", 0.9981, 0.4977, 0.9985], ["Si", 0.1663, 0.8381, 0.9971], ["Si", 0.0017, 0.002, 0.9985], ["Si", 0.1664, 0.3339, 0.9998], ["Si", 0.3342, 0.6667, 0.0002], ["Si", 0.3332, 0.1667, 0.0008], ["Si", 0.499, 0.4974, 0.0017], ["Si", 0.664, 0.8337, 0.9988], ["Si", 0.5002, 0.0006, 0.0004], ["Si", 0.6674, 0.3346, 0.0008], ["Si", 0.8336, 0.6651, 0.9984], ["Si", 0.8326, 0.1669, 0.9996], ["C", 0.1647, 0.6676, 0.0121], ["C", 0.3323, 0.9992, 0.0141], ["C", 0.1663, 0.1672, 0.0144], ["C", 0.3322, 0.4989, 0.0149], ["C", 0.4991, 0.8334, 0.0148], ["C", 0.4994, 0.3318, 0.0153], ["C", 0.6667, 0.6672, 0.0134], ["C", 0.8324, 0.9991, 0.0131], ["C", 0.6669, 0.1671, 0.0146], ["C", 0.8344, 0.5, 0.0144], ["C", 0.9983, 0.833, 0.0133], ["C", 0.9987, 0.3328, 0.0141], ["Si", 0.1662, 0.6674, 0.0562], ["Si", 0.333, 0.9996, 0.057], ["Si", 0.1668, 0.1671, 0.0571], ["Si", 0.3332, 0.4998, 0.0574], ["Si", 0.5003, 0.8336, 0.0573], ["Si", 0.5, 0.333, 0.0577], ["Si", 0.6675, 0.6676, 0.0568], ["Si", 0.8334, 0.9999, 0.0566], ["Si", 0.6672, 0.1671, 0.0572], ["Si", 0.8343, 0.5005, 0.057], ["Si", 0.0001, 0.8335, 0.0564], ["Si", 0.9998, 0.3336, 0.057], ["C", 0.1667, 0.5, 0.0716], ["C", 0.3333, 0.8333, 0.0716], ["C", 0.1667, 1.0, 0.0716], ["C", 0.3333, 0.3333, 0.0716], ["C", 0.5, 0.6667, 0.0716], ["C", 0.5, 0.1667, 0.0716], ["C", 0.6667, 0.5, 0.0716], ["C", 0.8333, 0.8333, 0.0716], ["C", 0.6667, 1.0, 0.0716], ["C", 0.8333, 0.3333, 0.0716], ["C", 0.0, 0.6667, 0.0716], ["C", 0.0, 0.1667, 0.0716], ["Si", 0.1667, 0.5, 0.1148], ["Si", 0.3333, 0.8333, 0.1148], ["Si", 0.1667, 1.0, 0.1148], ["Si", 0.3333, 0.3333, 0.1148], ["Si", 0.5, 0.6667, 0.1148], ["Si", 0.5, 0.1667, 0.1148], ["Si", 0.6667, 0.5, 0.1148], ["Si", 0.8333, 0.8333, 0.1148], ["Si", 0.6667, 1.0, 0.1148], ["Si", 0.8333, 0.3333, 0.1148], ["Si", 0.0, 0.6667, 0.1148], ["Si", 0.0, 0.1667, 0.1148], ["C", 0.1667, 0.6667, 0.1291], ["C", 0.3333, 0.0, 0.1291], ["C", 0.1667, 0.1667, 0.1291], ["C", 0.3333, 0.5, 0.1291], ["C", 0.5, 0.8333, 0.1291], ["C", 0.5, 0.3333, 0.1291], ["C", 0.6667, 0.6667, 0.1291], ["C", 0.8333, 0.0, 0.1291], ["C", 0.6667, 0.1667, 0.1291], ["C", 0.8333, 0.5, 0.1291], ["C", 0.0, 0.8333, 0.1291], ["C", 0.0, 0.3333, 0.1291], ["Si", 0.1667, 0.6667, 0.1721], ["Si", 0.3333, 0.0, 0.1721], ["Si", 0.1667, 0.1667, 0.1721], ["Si", 0.3333, 0.5, 0.1721], ["Si", 0.5, 0.8333, 0.1721], ["Si", 0.5, 0.3333, 0.1721], ["Si", 0.6667, 0.6667, 0.1721], ["Si", 0.8333, 0.0, 0.1721], ["Si", 0.6667, 0.1667, 0.1721], ["Si", 0.8333, 0.5, 0.1721], ["Si", 0.0, 0.8333, 0.1721], ["Si", 0.0, 0.3333, 0.1721], ["C", 1.0, 0.5, 0.1864], ["C", 0.1667, 0.8333, 0.1864], ["C", 0.0, 0.0, 0.1864], ["C", 0.1667, 0.3333, 0.1864], ["C", 0.3333, 0.6667, 0.1864], ["C", 0.3333, 0.1667, 0.1864], ["C", 0.5, 0.5, 0.1864], ["C", 0.6667, 0.8333, 0.1864], ["C", 0.5, 1.0, 0.1864], ["C", 0.6667, 0.3333, 0.1864], ["C", 0.8333, 0.6667, 0.1864], ["C", 0.8333, 0.1667, 0.1864], ["Si", 1.0, 0.5, 0.2295], ["Si", 0.1667, 0.8333, 0.2295], ["Si", 0.0, 0.0, 0.2295], ["Si", 0.1667, 0.3333, 0.2295], ["Si", 0.3333, 0.6667, 0.2295], ["Si", 0.3333, 0.1667, 0.2295], ["Si", 0.5, 0.5, 0.2295], ["Si", 0.6667, 0.8333, 0.2295], ["Si", 0.5, 1.0, 0.2295], ["Si", 0.6667, 0.3333, 0.2295], ["Si", 0.8333, 0.6667, 0.2295], ["Si", 0.8333, 0.1667, 0.2295], ["C", 0.1667, 0.6667, 0.2439], ["C", 0.3333, 0.0, 0.2439], ["C", 0.1667, 0.1667, 0.2439], ["C", 0.3333, 0.5, 0.2439], ["C", 0.5, 0.8333, 0.2439], ["C", 0.5, 0.3333, 0.2439], ["C", 0.6667, 0.6667, 0.2439], ["C", 0.8333, 0.0, 0.2439], ["C", 0.6667, 0.1667, 0.2439], ["C", 0.8333, 0.5, 0.2439], ["C", 0.0, 0.8333, 0.2439], ["C", 0.0, 0.3333, 0.2439], ["H", 0.1667, 0.6667, 0.2683], ["H", 0.3333, 0.0, 0.2683], ["H", 0.1667, 0.1667, 0.2683], ["H", 0.3333, 0.5, 0.2683], ["H", 0.5, 0.8333, 0.2683], ["H", 0.5, 0.3333, 0.2683], ["H", 0.6667, 0.6667, 0.2683], ["H", 0.8333, 0.0, 0.2683], ["H", 0.6667, 0.1667, 0.2683], ["H", 0.8333, 0.5, 0.2683], ["H", 0.0, 0.8333, 0.2683], ["H", 0.0, 0.3333, 0.2683], ["O", 0.0902, 0.4114, 0.7063], ["Zr", 0.0306, 0.8435, 0.8672], ["Zr", 0.1621, 0.0122, 0.9317], ["O", 0.665, 0.3415, 0.9638], ["Zr", 0.314, 0.3238, 0.7598], ["O", 0.6561, 0.8369, 0.6629], ["O", 0.7415, 0.4791, 0.7813], ["O", 0.5433, 0.0816, 0.9019], ["O", 0.9524, 0.464, 0.7569], ["Zr", 0.8633, 0.5349, 0.9278], ["O", 0.1192, 0.276, 0.8985], ["O", 0.9863, 0.4802, 0.9606], ["O", 0.6681, 0.3416, 0.6615], ["O", 0.6455, 0.8656, 0.7902], ["O", 0.8307, 0.1501, 0.9054], ["Zr", 0.0504, 0.3364, 0.7936], ["O", 0.0049, 0.6897, 0.8355], ["Zr", 0.5503, 0.3606, 0.6963], ["O", 0.9666, 0.4399, 0.901], ["O", 0.4965, 0.527, 0.7812], ["O", 0.0074, 0.0033, 0.6632], ["Zr", 0.221, 0.7657, 0.816], ["O", 0.6827, 0.3732, 0.9067], ["Zr", 0.3371, 0.9698, 0.7554], ["O", 0.8516, 0.1709, 0.6624], ["O", 0.9906, 0.5045, 0.6607], ["O", 0.6487, 0.8325, 0.9612], ["O", 0.804, 0.3983, 0.8473], ["O", 0.9616, 0.0938, 0.7759], ["Zr", 0.7192, 0.231, 0.8747], ["O", 0.3373, 0.194, 0.9068], ["Zr", 0.932, 0.6544, 0.7616], ["O", 0.6136, 0.823, 0.7326], ["O", 0.454, 0.4481, 0.7226], ["O", 0.8296, 0.2253, 0.7235], ["O", 0.1661, 0.86, 0.9603], ["Sn", 0.6433, 0.5355, 0.8145], ["O", 0.3477, 0.6576, 0.6626], ["O", 0.7269, 0.4152, 0.721], ["O", 0.919, 0.8293, 0.787], ["O", 0.3147, 0.5663, 0.9053], ["Zr", 0.0098, 0.3178, 0.932], ["Zr", 0.5061, 0.821, 0.6937], ["O", 0.5581, 0.1511, 0.8427], ["Zr", 0.5067, 0.3276, 0.9342], ["O", 0.4047, 0.9133, 0.7172], ["Zr", 0.3285, 0.392, 0.8791], ["Zr", 0.4075, 0.7228, 0.8704], ["O", 0.0055, 0.6659, 0.7167], ["O", 0.1609, 0.3177, 0.6609], ["O", 0.2049, 0.6772, 0.8637], ["O", 0.4964, 0.4875, 0.9642], ["Zr", 0.2964, 0.4579, 0.6954], ["O", 0.4346, 0.8663, 0.8359], ["Zr", 0.6273, 0.0259, 0.8112], ["Sn", 0.012, 0.5053, 0.8535], ["O", 0.1581, 0.337, 0.9628], ["Zr", 0.9343, 0.46, 0.7046], ["O", 0.4466, 0.1755, 0.7196], ["Zr", 0.9539, 0.1183, 0.8694], ["Zr", 0.3738, 0.0954, 0.8654], ["O", 0.2189, 0.9624, 0.8323], ["Zr", 0.3255, 0.0083, 0.6877], ["O", 0.8324, 0.6492, 0.9616], ["O", 0.9874, 0.9896, 0.8405], ["O", 0.0291, 0.3128, 0.8445], ["O", 0.8424, 0.6845, 0.6634], ["O", 0.0028, 0.9854, 0.8985], ["O", 0.8158, 0.2199, 0.7937], ["O", 0.411, 0.5631, 0.8502], ["O", 0.3596, 0.1814, 0.6614], ["O", 0.336, 0.1697, 0.9633], ["Zr", 0.9824, 0.1836, 0.6979], ["O", 0.1149, 0.5423, 0.8111], ["O", 0.0167, 0.0135, 0.9618], ["O", 0.4827, 0.9761, 0.6618], ["O", 0.8304, 0.1667, 0.9618], ["O", 0.8281, 0.7344, 0.7345], ["O", 0.9109, 0.987, 0.7166], ["O", 0.1433, 0.8094, 0.7762], ["O", 0.1595, 0.8481, 0.6617], ["Zr", 0.4475, 0.6785, 0.7629], ["O", 0.5443, 0.0986, 0.7753], ["O", 0.5024, 0.4851, 0.908], ["O", 0.7555, 0.0712, 0.8503], ["O", 0.3612, 0.2637, 0.8509], ["O", 0.1913, 0.255, 0.7201], ["O", 0.3453, 0.6602, 0.9637], ["O", 0.4797, 0.4788, 0.6635], ["O", 0.3669, 0.8011, 0.7787], ["O", 0.5107, 0.0044, 0.9636], ["O", 0.1696, 0.9478, 0.7184], ["Sn", 0.0921, 0.0326, 0.7998], ["O", 0.2349, 0.4598, 0.765], ["Zr", 0.4774, 0.6399, 0.9353], ["Zr", 0.8107, 0.8999, 0.7576], ["Zr", 0.9663, 0.8322, 0.6972], ["O", 0.2123, 0.9252, 0.8927], ["O", 0.3653, 0.6443, 0.7191], ["O", 0.56, 0.8201, 0.9057], ["Zr", 0.6417, 0.0074, 0.9316], ["Zr", 0.74, 0.2899, 0.7587], ["O", 0.1898, 0.2602, 0.8021], ["O", 0.2709, 0.1105, 0.7726], ["O", 0.9222, 0.6835, 0.8975]]}, "definitions": "The barrier for holes is the channel's valence edge less the insulator's, and that for electrons is the insulator's conduction edge less the channel's. By our own rule, the glass's valence edge passes over one filled level for every 20 anions, which in oxides usually puts it 0.2 to 0.7 eV under the highest, and with nitrogen can put it further. Its conduction edge passes over up to as many empty levels that are spread over fewer than ten atoms.", "run_times": ["r²SCAN and HSE06 on the channel's crystal (8 atoms): 8 s on 16 vCPUs (Intel Xeon).", "melt, quench and vibrations of the glass with PET-MAD, 6 runs (99 atoms): 1,696 to 2,419 s each on 4 vCPUs (AMD EPYC).", "r²SCAN relaxation of the glass in the DFT code, 6 runs (99 atoms): 115 to 508 s each on 16 vCPUs (AMD EPYC, Intel Xeon).", "levels of the glass in the DFT code, once with HSE06 and twice with dielectric-dependent PBE0, 6 runs (99 atoms): 220 to 436 s each on 16 vCPUs (AMD EPYC, Intel Xeon).", "melt and quench of the insulator on the channel with PET-MAD, 10 runs (273 atoms): 1,148 to 1,526 s each on 16 vCPUs (AMD EPYC).", "r²SCAN relaxation of the stack in the DFT code, 10 runs (369 atoms): 301 to 759 s each on 16 vCPUs (Intel Xeon)."]}